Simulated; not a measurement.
{"formula": "La2Ti2O7", "space_group": "P2_1", "property": "point defect", "of": {"defect": "Ho on La's site", "site": ["La", "2a", 0.2792, 0.0963, 0.6148]}, "method": {"name": "r²SCAN supercell at one k-point, searched from several starting structures in PBEsol, corrected for its size, and set against HSE06's band edges, with the energies of the states that are stable or nearly so from a larger supercell of 176 atoms, with the 4f electrons of Ho held in the core, as many as Ho³⁺ has", "program": "VASP 6.6.1, with our DFT code for the band edges and the permittivity, and pydefect 0.10.1 for the correction", "known_error": "This sort of defect wasn't checked systematically, but donors' levels deeper than 0.1 eV were 0.4 eV from measured ones on average, and anion vacancies' 0.6 eV; any level at which the 4f shell of Ho gains or loses an electron is missing, and so is any charge that needs one; formation energies were 0.5 eV off for Schottky and Frenkel pairs, nearly all in halides, and a like calculation of neutral oxygen vacancies was 0.8 eV off; those tests had no larger supercell."}, "notes": ["The 4f electrons of Ho are held in the core, so any band edge, level or trapping that they would bring is left out.", "O₂ is taken as no richer than at 1000 K and 1 bar, and all else is at 0 K.", "The remaining notes are on the crystal's structure and ground state.", "In a wide-gap oxide of Ti, V, Nb, Ta, Mo or W, the gap in r²SCAN is typically 0 to 15% below the measured edge of absorption, by our tests."], "caution": "Some of these results are doubtful; see the notes after them.", "structure": {"cell": {"a": 7.784, "b": 5.564, "c": 13.078, "beta": 98.57}, "sites": [["La", "2a", 0.1474, 0, 0.0819], ["La", "2a", 0.2267, 0.5906, 0.4026], ["La", "2a", 0.2792, 0.0963, 0.6148], ["La", "2a", 0.3505, 0.5429, 0.8894], ["Ti", "2a", 0.0318, 0.5845, 0.6193], ["Ti", "2a", 0.0775, 0.0533, 0.8225], ["Ti", "2a", 0.4168, 0.5491, 0.1741], ["Ti", "2a", 0.4726, 0.0858, 0.379], ["O", "2a", 0.0334, 0.3308, 0.5178], ["O", "2a", 0.0297, 0.8959, 0.686], ["O", "2a", 0.0864, 0.7929, 0.9076], ["O", "2a", 0.1033, 0.3861, 0.7266], ["O", "2a", 0.1216, 0.2734, 0.9303], ["O", "2a", 0.1741, 0.6319, 0.1952], ["O", "2a", 0.2233, 0.0508, 0.3924], ["O", "2a", 0.2733, 0.6612, 0.5932], ["O", "2a", 0.3274, 0.0217, 0.8084], ["O", "2a", 0.3834, 0.2782, 0.1028], ["O", "2a", 0.4033, 0.7633, 0.0611], ["O", "2a", 0.4381, 0.4001, 0.3154], ["O", "2a", 0.476, 0.3302, 0.5197], ["O", "2a", 0.4897, 0.8919, 0.2704]], "relaxed_in": "r²SCAN", "starting_structure": "a measured one from the Crystallography Open Database"}, "values": {"host_band_gap_eV": 4.48, "stable_charges": [0], "further_charges_may_be_stable": true, "transition_levels": [], "formation_energy_with_fermi_level_at_valence_band_top_eV": {"0": 0.3, "-2": 9.49}, "formation_energy_with_fermi_level_in_mid_gap_eV": 0.3, "growth_for_these_energies": {"favours_the_defect": "most", "chemical_potentials_from_elements_at_0_K_eV": {"Ho": -8.6, "La": -8.33}, "in_equilibrium_with": ["solid Ho₂Ti₂O₇ from the Materials Project"]}}, "ground_state": {"method": "r²SCAN", "program": "our DFT code", "energy_above_hull_meV_per_atom": 0, "magnetic_order": "none"}, "notes_on_the_results": {"notes": ["Charges from +2 to −2 were calculated, in a supercell of 88 atoms whose images lie 9.6 Å apart. There, at one mean-value k-point, away from Γ, VASP relaxed 165 defect structures with PBEsol, and then, with r²SCAN, the best at each charge that the defect held. A relaxation stops, often at its first step in the second functional, once it is predicted to gain under 4 meV more in the first or 8 meV in the second, and that gain is counted. One that runs out of steps may have up to 50 meV left. The size correction (after Kumagai and Oba) uses a static permittivity of 39 to 93 by axis. Each of three sites of La had its own search through the charges. The numbers here are for the site La3, on which the defect costs least in r²SCAN, to within 0.1 eV, in mid-gap. Of the four sites that La has, only three were calculated.", "Aligned by the mean electrostatic potential, HSE06's valence-band top lies 0.69 eV below r²SCAN's, and its conduction-band bottom 0.50 eV above r²SCAN's, whose gap is 3.30 eV with the supercell's settings. Unless it is said below, a deep level stays put while those edges move, so its depth changes by that edge's shift.", "With r²SCAN, VASP also relaxed the states that are stable or nearly so in a larger supercell, of 176 atoms whose images lie 13.6 Å apart, and corrected them likewise. That changed their energies by +0.09 eV at +2, −0.04 eV at +1 with the hole trapped, −0.03 eV at 0, −0.04 eV at −1 and −0.09 eV at −2. The results include those changes, while the structures, the relaxation that follows a capture and any other state's energy are the first cell's. Counting from the valence-band top, the first cell alone gave (+2/0) at 0.98 eV. Not all of that is settled.", "It isn't clear whether one of its orbitals shifts with a band edge from r²SCAN to HSE06, which leaves its acceptor level (between 4.05 and 4.48 eV above the valence-band top) unsettled.", "At a charge of 0, it has 8 O at 2.31 to 2.57 Å, where La had 9 O at 2.44 to 2.89 Å (of which 1 O is now 3.16 Å away). At a charge of +2, it has 8 O at 2.28 to 2.74 Å, where La had 9 O at 2.44 to 2.89 Å (of which 1 O is now 2.93 Å away), and one O atom has moved 0.9 Å off its site, and two O have formed a bond of 1.50 Å.", "The following capture's numbers are only for information, and aren't settled, since the energy of one of its two charges isn't. At a charge of +1 the defect can capture an electron from the conduction-band bottom, which frees 3.95 eV. The atoms then move, by 3.2 amu^½ Å in mass-weighted distance, and give 1.10 eV to phonons, so the emission peaks at 2.84 eV. Of that relaxation, 0.25 eV is the correction for the cell's size, mostly for the ions' polarisation beyond it. The motion and its forces are only those within the cell. By the forces that set off that motion, the phonons' mean energy is 56 meV, and so the Huang–Rhys factor is 20. That makes the band 0.58 eV wide at half its height in the cold, and 0.65 eV at 300 K. The two states' parabolas cross 1.8 eV up, which is the classical barrier to capture without light. Any error in HSE06's gap passes into these energies. This capture is at the level (+1/0), 0.54 eV above the valence-band top and 3.95 eV below the conduction-band bottom. That isn't among the levels above, since the state at a charge of +1 misses being stable by 0.38 eV where it comes nearest. In that state the hole traps itself. It is shared by two O, which close from 2.70 to 2.42 Å and hold 45% and 31% of its orbital.", "The levels on the other sites are only for information, and are from r²SCAN's energies in the first supercell, counted from HSE06's valence-band top. On La2 it costs 0.17 eV more in mid-gap, and has (+2/0) at 0.91 eV. On La4 it costs 0.33 eV more in mid-gap, and has (+4/+3) at 0.43 eV; (+3/0) at 1.07 eV, though that isn't settled. On La4 the levels aren't settled, since at a charge of +1 a run didn't finish or didn't settle. So a lower state on another site may have been missed.", "At a charge of +2, but for the move of the valence-band top to HSE06's, holes are bound hardly more deeply than in the perfect crystal, if at all, and may lie on the host. So that charge isn't counted. The charge +1 misses being stable by 0.38 eV. But its hole is taken to move with the valence-band top from r²SCAN to HSE06, which adds 0.69 eV, while those at +2 aren't, in much the same structure. So it may be stable, and its energy and levels aren't settled. Whether a charge more positive than 0 is stable isn't known, since that turns on an energy that this method can't give.", "These numbers aren't settled, and are only for information. With the Fermi level at the valence-band top, the formation energy came out at −1.54 eV at a charge of +2, −0.23 eV at +1 and 4.85 eV at −1. A localised carrier's energy is from an orbital of the distorted cell without it, and moves with its band edge from r²SCAN to HSE06. Counted from the valence-band top, the runs put the level (+2/0) at 0.92 eV.", "At a charge of −2, where it isn't stable, the last carriers may be the band's own, which only so small a cell holds near the defect. An electron that might trap itself beside it wasn't sought. This Ho has no valence electron left to give once the defect's charge is 0, so at +2 the further holes are on the host's atoms. Only the nearest neighbours are listed, so longer bonds may be left out. An element's sites are numbered in the order in which the structure lists them. In such a compound of Ti, HSE06's gap may be too wide as well as too narrow, and the levels' depths err with it. The edges' error also passes into the formation energies of charged states, and of those with a shallow or localised carrier."]}, "run_times": {"this_property": ["Our DFT code, r²SCAN single point (44 atoms, 18 k-points): 28 s on 4 vCPUs (Intel Xeon 6975P-C).", "Our DFT code, HSE06 single point with band energies (44 atoms, 12 k-points, bands at 7 k-points): 14 min on 16 vCPUs (AMD EPYC).", "Our DFT code, r²SCAN single point with band energies (44 atoms, 36 k-points, bands at 4 k-points): 53 s on 4 vCPUs (AMD EPYC 9R45).", "Our DFT code, r²SCAN DFPT Γ-point phonons, permittivity and Born charges with their ground state (44 atoms, 18 k-points, further k-points of its own for the field's response): 3.8 min on 16 vCPUs (AMD EPYC).", "Our DFT code, r²SCAN DFPT Γ-point phonons with their ground state (44 atoms, 72 k-points): 27 min on 16 vCPUs (AMD EPYC).", "pydefect, finite-size charge corrections, 192 runs: 2 to 10 s each on 4 vCPUs, summing to 8.0 min.", "Its runs, timed or not, include those on the perfect crystal, and any on an element, but not those behind its hull of competing phases."]}}